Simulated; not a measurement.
{"formula": "Ta6Fe5Co", "space_group": "Immm", "property": "plasma frequency and Fermi velocity", "method": {"name": "r²SCAN", "program": "The DFT code and BoltzTraP2 26.3.1", "known_error": "In our tests on 28 metals, its plasma frequencies missed the measured ones by 13% in the median and were mostly too high, most of all in the magnets Fe and FeSn, at 1.7 and 2.6 times the measured."}, "notes": ["BoltzTraP2 interpolated the bands from 4232 irreducible k-points. The sums over the Fermi surface are at 300 K, without spin–orbit coupling. The plasma frequency is Drude's, unscreened. All electrons are taken to have one mean free path λ, which isn't calculated. Correlations that make electrons heavier are left out.", "These are the figures of the magnetic order that is given, and can change much with that order.", "The remaining notes are on the crystal's structure and ground state.", "r²SCAN puts the magnetic metals Cr, Fe and Co too low in energy beside many of their compounds, so one that has been made can seem unstable, most of all where that element is among its competing phases.", "r²SCAN can give a metal moments that are too large, or that the real one lacks, and can choose the wrong order."], "structure": {"cell": {"a": 4.33, "b": 6.131, "c": 12.986}, "sites": [["Ta", "4g", 0, 0.2482, 0], ["Ta", "8l", 0, 0.2509, 0.3326], ["Fe", "2b", 0, 0.5, 0.5], ["Fe", "4i", 0, 0, 0.1672], ["Fe", "4j", 0.5, 0, 0.3353], ["Co", "2c", 0.5, 0.5, 0]], "relaxed_in": "r²SCAN", "starting_structure": "a calculated one from the Alexandria database"}, "values": {"plasma_frequency_eV": 4.29, "rms_fermi_velocity_1e5_m_per_s": 4.08, "resistivity_times_mean_free_path_1e-16_ohm_m2": 11.9, "lowest_plasma_frequency_eV": 4.15, "highest_plasma_frequency_eV": 4.37, "resistivity_times_mean_free_path_along_best_axis_1e-16_ohm_m2": 11.2, "resistivity_times_mean_free_path_along_worst_axis_1e-16_ohm_m2": 12.9, "spin_polarisation_of_current_percent": 41}, "ground_state": {"method": "r²SCAN", "program": "dft", "energy_above_hull_meV_per_atom": 43, "magnetic_order": "ferromagnetic"}, "notes_on_the_results": {"notes": ["The plasma frequency is 4.37 eV along b, 4.36 along a and 4.15 along c, with a root mean square of 4.29.", "The resistivity times λ is 11.2 × 10⁻¹⁶ Ω m² along b, 11.6 along a and 12.9 along c, with a harmonic mean of 11.9.", "The mean plasma frequency is 3.60 eV for the majority spin and 2.34 eV for the minority spin, which add in squares. In these sums the two spins have 0.51 and 0.10 states per eV and atom, with root-mean-square velocities of 3.76 and 5.42 × 10⁵ m/s. With one relaxation time, the current's spin polarisation is 41%, in favour of the majority spin."]}, "run_times": {"this_property": ["r²SCAN single point with band energies, 21 runs (12 atoms, 576 k-points, spin-polarised): from 27 s (bands at 444 k-points) to 2.2 min (bands at 423 k-points) on 16 vCPUs, summing to 21 min.", "BoltzTraP2, band interpolation and Boltzmann transport, 4 runs (12 atoms): from 5 s (17 bands, 77 irreducible k-points) to 15 s (18 bands, 1,331 irreducible k-points) on 4 vCPUs (Intel Xeon), summing to 33 s.", "BoltzTraP2, band interpolation and Boltzmann transport (12 atoms, 18 bands, 4,232 irreducible k-points): 69 s on 32 vCPUs (AMD EPYC).", "Together these used 6.2 vCPU-hours."]}}